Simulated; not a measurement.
{"formula": "LiGdSn", "space_group": "P6_3mc", "property": "orbital make-up of the electronic states", "method": {"name": "r²SCAN, with Löwdin's projections of the states", "program": "our DFT code", "known_error": "In our tests on 61 crystals, our DFT code and VASP agreed within 0.05 eV on a centre and 1 point on a share nine times in ten, but another choice of orbitals often changes a share by 10 to 60% of itself, and typically moves a centre by 0.1 eV, or by 0.3 for an early metal's d and 0.7 for a metal's p."}, "notes": ["Our DFT code projects the states on free atoms' orbitals, made orthogonal by Löwdin's method, and our own script averages over energy, so counts and shares are approximate.", "A shell's centre is the mean energy of the middle 80% of its filled states, over all its element's atoms, and its marks are the means around their 10% and 90% points. Its count includes its share of the bonds, so a formally empty shell has one too.", "r²SCAN puts Gd's filled 4f states about 3 eV too high, and its empty ones too low.", "Energies are from the Fermi level, and states are counted down to −12 eV, or −17 for Gd 5d, Sn 5s and Sn 5p. A shell may have gaps between its marks, so its centre is a mean and needn't be a level. Weight in a distant band can pull a mark far out, and the centre too.", "Densities of states are of both spins, and are converged to about 5%, except beside narrow peaks and in dips. Those at the Fermi level are averaged over about 0.1 eV, so beside a steep edge they take in its tail.", "The rest of the states lies in shells that aren't named, such as most elements' outer s, or in no orbital, as between the atoms. Most metals' empty p shells aren't projected on, so their neighbours' counts and shares take in part of that weight.", "The d shell of Gd is wide enough to take in part of the neighbours' states, so its weight in the filled states and at the Fermi level can be too high.", "These states are calculated without spin–orbit coupling, which would split Gd 4f and Sn 5p.", "The remaining notes are on the crystal's structure and ground state.", "A non-collinear magnetic order, of which none was calculated, may be lower.", "r²SCAN can choose the wrong magnetic order in a metal."], "caution": "The crystal's structure or ground state is in some doubt; see the notes after the results.", "structure": {"cell": {"a": 9.415, "c": 7.438}, "sites": [["Li", "2b", "1/3", "2/3", 0], ["Li", "6c", 0.1668, 0.8332, 0.3875], ["Gd", "2a", 0, 0, 0.176], ["Gd", "6c", 0.489, 0.511, 0.6807], ["Sn", "2b", "1/3", "2/3", 0.4127], ["Sn", "6c", 0.1668, 0.8332, 0.9439]], "relaxed_in": "r²SCAN", "starting_structure": "a calculated one from the Materials Project"}, "values": {"filled_shells": {"Gd 5d": {"electrons_per_atom": 2.1, "centre_eV": -1.76, "lower_mark_eV": -5.8, "upper_mark_eV": -0.5}, "Gd 4f": {"electrons_per_atom": 7.0, "centre_eV": -5.71, "lower_mark_eV": -5.7, "upper_mark_eV": -5.7}, "Sn 5s": {"electrons_per_atom": 1.4, "centre_eV": -7.11, "lower_mark_eV": -7.7, "upper_mark_eV": -5.8}, "Sn 5p": {"electrons_per_atom": 3.5, "centre_eV": -1.66, "lower_mark_eV": -3.0, "upper_mark_eV": -0.7}}, "states_at_the_fermi_level_per_eV_per_atom": 0.13, "mean_states_per_eV_per_atom_in_ranges_from_the_fermi_level": {"−1.5 to 0 eV": 0.67, "−0.3 to 0 eV": 0.13, "0 to 0.3 eV": 0.19, "0 to 1.5 eV": 1.59}, "shares_at_the_fermi_level_percent": {"Gd 5d": 69, "Sn 5p": 23, "Gd 4f": 3, "the rest": 5}, "states_at_the_fermi_level_per_eV_per_atom_of_its_element": {"Gd 5d": 0.27, "Gd 4f": 0.011, "Sn 5s": 0.002, "Sn 5p": 0.09}}, "ground_state": {"method": "r²SCAN", "program": "our DFT code", "energy_above_hull_meV_per_atom": 0, "magnetic_order": "ferrimagnetic", "kind_of_order_is_decided_in_this_method": false}, "notes_on_the_results": {"notes": ["Within 1.5 eV of the Fermi level the density of states, per eV and atom and averaged over about 0.1 eV, is highest (8.41) at +1.40 eV. Within 1.5 eV of the Fermi level it is lowest (0.11) at −0.10 eV.", "The remaining notes are on the crystal's structure and ground state.", "Learned potentials relaxed some other structures of this formula and put them higher, and DFT didn't calculate them, so one may still be lower.", "The magnetic order is undecided, since the lowest states are too close to rank with confidence. Its opposed Gd moments are equal, as in an antiferromagnet, and it counts as ferrimagnetic only because no symmetry relates their sites."]}, "run_times": {"this_property": ["Our DFT code, r²SCAN single point with density of states (24 atoms, 5×5×5 k-mesh, 576-point k-mesh for the density of states, spin-polarised): 8.5 min on 16 vCPUs (AMD EPYC)."]}}